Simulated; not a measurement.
{"series": "Fe adatoms at a close-packed step of metals' bcc (110) faces", "what_changes": "the substrate's metal", "about": "These values are gathered from the members' own records, and the series may have further members that aren't given here. A pair of members is compared in the methods that have both. The methods disagree on it if two put it in opposite orders, each by more than any stated margin, and it's otherwise too close to tell if one is within that margin. Signs are counted likewise. A percentage is null where the mean size is within the margin. Agreement between methods doesn't show that they're right.", "quantities": [{"quantity": "barrier for hopping along the step's foot, in eV", "methods_and_checks": ["Plane-wave PAW in the DFT code. Sites and paths were searched on a learned potential that was corrected to each member's first method, and were converged in every semilocal one, while any hybrid's values are single points. The steps lie only four to six rows apart, and wider terraces weren't tried. That, the slab's thinness and its k-mesh can each move a small value by a large part of itself. A barrier for hopping is the highest saddle on the lowest route that was found from the adatom's lowest site to a copy of it, less that site's energy. Against 5 measured barriers along steps, r²SCAN+rVV10's median error is 35% (0.27 eV), and against 10 measured Ehrlich–Schwoebel barriers it is 0.15 eV (120% of their mean size), with 0.68 eV the worst. PBEsol's are 39% and 136%, and RPBE's 30% and 98%. Always guessing the median measured value would err by 18% and 0.05 eV (44%), so both miss our marks. It was noticed afterwards that one measured descent probably counts from a trap at the step's brink. Counted so, r²SCAN+rVV10's median error falls to 0.10 eV (85%), which still misses. Real steps have kinks, at which descent can be easier."], "members": [{"member": "V(110)", "note": "Its own record lists a doubt, and the adatom is only metastable on the surface.", "PBEsol": 0.304, "r²SCAN+rVV10": 0.3, "RPBE": 0.27}, {"member": "Fe(110)", "RPBE": 0.266, "r²SCAN+rVV10": 0.291}, {"member": "Nb(110)", "note": "Its own record lists a doubt, and the adatom is only metastable on the surface.", "PBEsol": 0.392, "r²SCAN+rVV10": 0.368, "RPBE": 0.356}, {"member": "Mo(110)", "note": "Its own record lists a doubt.", "r²SCAN+rVV10": 0.513, "PBEsol": 0.504, "RPBE": 0.452}, {"member": "Ta(110)", "note": "Its own record lists a doubt.", "PBEsol": 0.496, "RPBE": 0.439}, {"member": "W(110)", "note": "Its own record lists a doubt.", "r²SCAN+rVV10": 0.587, "PBEsol": 0.566, "RPBE": 0.51}], "agreement": {"margin": 0.02, "PBEsol against RPBE": {"on_each_member's_sign": {"agree": 5, "disagree": 0}, "on_each_pair's_order": {"agree": 9, "disagree": 0, "too_close_to_tell": 1}, "mean_difference": 0.047, "mean_absolute_difference_as_percent_of_the_mean_size": 11.6, "mean_absolute_difference_in_changes_between_members_as_percent_of_their_mean_size": 11.5}, "r²SCAN+rVV10 against RPBE": {"on_each_member's_sign": {"agree": 5, "disagree": 0}, "on_each_pair's_order": {"agree": 9, "disagree": 0, "too_close_to_tell": 1}, "mean_difference": 0.041, "mean_absolute_difference_as_percent_of_the_mean_size": 11.1, "mean_absolute_difference_in_changes_between_members_as_percent_of_their_mean_size": 24.8}}}, {"quantity": "Ehrlich–Schwoebel barrier, by a hop, in eV", "methods_and_checks": ["Plane-wave PAW in the DFT code. Sites and paths were searched on a learned potential that was corrected to each member's first method, and were converged in every semilocal one, while any hybrid's values are single points. The steps lie only four to six rows apart, and wider terraces weren't tried. That, the slab's thinness and its k-mesh can each move a small value by a large part of itself. An Ehrlich–Schwoebel barrier is the descent's saddle less that of the terrace's hop. Against 5 measured barriers along steps, r²SCAN+rVV10's median error is 35% (0.27 eV), and against 10 measured Ehrlich–Schwoebel barriers it is 0.15 eV (120% of their mean size), with 0.68 eV the worst. PBEsol's are 39% and 136%, and RPBE's 30% and 98%. Always guessing the median measured value would err by 18% and 0.05 eV (44%), so both miss our marks. It was noticed afterwards that one measured descent probably counts from a trap at the step's brink. Counted so, r²SCAN+rVV10's median error falls to 0.10 eV (85%), which still misses. Real steps have kinks, at which descent can be easier."], "members": [{"member": "V(110)", "note": "Its own record lists a doubt, and the adatom is only metastable on the surface.", "PBEsol": 1.122, "r²SCAN+rVV10": 1.366, "RPBE": 1.049}, {"member": "Fe(110)", "RPBE": 1.018, "r²SCAN+rVV10": 1.318}, {"member": "Nb(110)", "note": "Its own record lists a doubt, and the adatom is only metastable on the surface.", "PBEsol": 0.805, "r²SCAN+rVV10": 0.832, "RPBE": 0.707}, {"member": "Mo(110)", "note": "Its own record lists a doubt.", "r²SCAN+rVV10": 0.84, "PBEsol": 0.811, "RPBE": 0.693}, {"member": "Ta(110)", "note": "Its own record lists a doubt.", "PBEsol": 0.893, "RPBE": 0.743}, {"member": "W(110)", "note": "Its own record lists a doubt.", "r²SCAN+rVV10": 0.824, "PBEsol": 0.81, "RPBE": 0.693}], "agreement": {"margin": 0.02, "PBEsol against RPBE": {"on_each_member's_sign": {"agree": 5, "disagree": 0}, "on_each_pair's_order": {"agree": 7, "disagree": 0, "too_close_to_tell": 3}, "mean_difference": 0.111, "mean_absolute_difference_as_percent_of_the_mean_size": 14.3, "mean_absolute_difference_in_changes_between_members_as_percent_of_their_mean_size": 22.8}, "r²SCAN+rVV10 against RPBE": {"on_each_member's_sign": {"agree": 5, "disagree": 0}, "on_each_pair's_order": {"agree": 7, "disagree": 0, "too_close_to_tell": 3}, "mean_difference": 0.204, "mean_absolute_difference_as_percent_of_the_mean_size": 24.5, "mean_absolute_difference_in_changes_between_members_as_percent_of_their_mean_size": 53.3}}}, {"quantity": "Ehrlich–Schwoebel barrier, by exchange, in eV", "methods_and_checks": ["Plane-wave PAW in the DFT code. Sites and paths were searched on a learned potential that was corrected to each member's first method, and were converged in every semilocal one, while any hybrid's values are single points. The steps lie only four to six rows apart, and wider terraces weren't tried. That, the slab's thinness and its k-mesh can each move a small value by a large part of itself. An Ehrlich–Schwoebel barrier is the descent's saddle less that of the terrace's hop. Against 5 measured barriers along steps, r²SCAN+rVV10's median error is 35% (0.27 eV), and against 10 measured Ehrlich–Schwoebel barriers it is 0.15 eV (120% of their mean size), with 0.68 eV the worst. PBEsol's are 39% and 136%, and RPBE's 30% and 98%. Always guessing the median measured value would err by 18% and 0.05 eV (44%), so both miss our marks. It was noticed afterwards that one measured descent probably counts from a trap at the step's brink. Counted so, r²SCAN+rVV10's median error falls to 0.10 eV (85%), which still misses. Real steps have kinks, at which descent can be easier."], "members": [{"member": "V(110)", "note": "Its own record lists a doubt, and the adatom is only metastable on the surface.", "PBEsol": -0.073, "r²SCAN+rVV10": 0.406, "RPBE": 0.087}, {"member": "Fe(110)", "RPBE": 0.238, "r²SCAN+rVV10": 0.342}, {"member": "Nb(110)", "note": "Its own record lists a doubt, and the adatom is only metastable on the surface.", "PBEsol": -0.184, "r²SCAN+rVV10": 0.103, "RPBE": 0.042}, {"member": "Mo(110)", "note": "Its own record lists a doubt.", "r²SCAN+rVV10": 0.796, "PBEsol": 0.525, "RPBE": 0.668}, {"member": "Ta(110)", "note": "Its own record lists a doubt.", "PBEsol": -0.072, "RPBE": 0.154}, {"member": "W(110)", "note": "Its own record lists a doubt.", "r²SCAN+rVV10": 1.384, "PBEsol": 1.003, "RPBE": 1.171}], "agreement": {"margin": 0.02, "PBEsol against RPBE": {"on_each_member's_sign": {"agree": 2, "disagree": 3}, "on_each_pair's_order": {"agree": 9, "disagree": 0, "too_close_to_tell": 1}, "mean_difference": -0.185, "mean_absolute_difference_as_percent_of_the_mean_size": 43.5, "mean_absolute_difference_in_changes_between_members_as_percent_of_their_mean_size": 8.2}, "r²SCAN+rVV10 against RPBE": {"on_each_member's_sign": {"agree": 5, "disagree": 0}, "on_each_pair's_order": {"agree": 9, "disagree": 1}, "mean_difference": 0.165, "mean_absolute_difference_as_percent_of_the_mean_size": 37.4, "mean_absolute_difference_in_changes_between_members_as_percent_of_their_mean_size": 22.0}}}, {"quantity": "energy at the step's foot, from the terrace, in eV", "methods_and_checks": ["Plane-wave PAW in the DFT code. Sites and paths were searched on a learned potential that was corrected to each member's first method, and were converged in every semilocal one, while any hybrid's values are single points. The steps lie only four to six rows apart, and wider terraces weren't tried. That, the slab's thinness and its k-mesh can each move a small value by a large part of itself. It is negative where the step's foot binds the adatom more strongly than the terrace does. It wasn't checked against measurements."], "members": [{"member": "V(110)", "note": "Its own record lists a doubt, and the adatom is only metastable on the surface.", "PBEsol": -0.705, "r²SCAN+rVV10": -0.478, "RPBE": -0.505}, {"member": "Fe(110)", "RPBE": -0.566, "r²SCAN+rVV10": -0.486}, {"member": "Nb(110)", "note": "Its own record lists a doubt, and the adatom is only metastable on the surface.", "PBEsol": -0.797, "r²SCAN+rVV10": -0.747, "RPBE": -0.648}, {"member": "Mo(110)", "note": "Its own record lists a doubt.", "r²SCAN+rVV10": -0.621, "PBEsol": -0.542, "RPBE": -0.466}, {"member": "Ta(110)", "note": "Its own record lists a doubt.", "PBEsol": -0.737, "RPBE": -0.572}, {"member": "W(110)", "note": "Its own record lists a doubt.", "r²SCAN+rVV10": -0.499, "PBEsol": -0.408, "RPBE": -0.324}], "agreement": {"margin": 0.02, "PBEsol against RPBE": {"on_each_member's_sign": {"agree": 5, "disagree": 0}, "on_each_pair's_order": {"agree": 10, "disagree": 0}, "mean_difference": -0.135, "mean_absolute_difference_as_percent_of_the_mean_size": 26.8, "mean_absolute_difference_in_changes_between_members_as_percent_of_their_mean_size": 43.6}, "r²SCAN+rVV10 against RPBE": {"on_each_member's_sign": {"agree": 5, "disagree": 0}, "on_each_pair's_order": {"agree": 5, "disagree": 3, "too_close_to_tell": 2}, "mean_difference": -0.0644, "mean_absolute_difference_as_percent_of_the_mean_size": 21.4, "mean_absolute_difference_in_changes_between_members_as_percent_of_their_mean_size": 92.5}}}, {"quantity": "adsorption energy at the step's foot, in eV", "methods_and_checks": ["Plane-wave PAW in the DFT code. Sites and paths were searched on a learned potential that was corrected to each member's first method, and were converged in every semilocal one, while any hybrid's values are single points. The steps lie only four to six rows apart, and wider terraces weren't tried. That, the slab's thinness and its k-mesh can each move a small value by a large part of itself. An adsorption energy is from the clean slab and the free atom, and is negative where the atom binds. Against 26 measured adsorption energies of metal atoms, nearly all on metals, r²SCAN+rVV10's median error is 26% (0.53 eV; always guessing the measured median gives 15%), and it binds too strongly in 21. That misses our mark of 10%."], "members": [{"member": "V(110)", "note": "Its own record lists a doubt, and the adatom is only metastable on the surface.", "PBEsol": -5.705, "r²SCAN+rVV10": -4.603, "RPBE": -4.338}, {"member": "Fe(110)", "RPBE": -4.094, "r²SCAN+rVV10": -4.737}, {"member": "Nb(110)", "note": "Its own record lists a doubt, and the adatom is only metastable on the surface.", "PBEsol": -5.27, "r²SCAN+rVV10": -4.526, "RPBE": -4.064}, {"member": "Mo(110)", "note": "Its own record lists a doubt.", "r²SCAN+rVV10": -4.789, "PBEsol": -5.402, "RPBE": -4.19}, {"member": "Ta(110)", "note": "Its own record lists a doubt.", "PBEsol": -5.659, "RPBE": -4.419}, {"member": "W(110)", "note": "Its own record lists a doubt.", "r²SCAN+rVV10": -5.043, "PBEsol": -5.632, "RPBE": -4.415}], "agreement": {"margin": 0.02, "all methods": {"on_each_member's_sign": {"agree": 6, "disagree": 0}, "on_each_pair's_order": {"agree": 9, "disagree": 4, "too_close_to_tell": 1}}, "PBEsol against RPBE": {"on_each_member's_sign": {"agree": 5, "disagree": 0}, "on_each_pair's_order": {"agree": 7, "disagree": 2, "too_close_to_tell": 1}, "mean_difference": -1.25, "mean_absolute_difference_as_percent_of_the_mean_size": 29.1, "mean_absolute_difference_in_changes_between_members_as_percent_of_their_mean_size": 37.4}, "r²SCAN+rVV10 against RPBE": {"on_each_member's_sign": {"agree": 5, "disagree": 0}, "on_each_pair's_order": {"agree": 8, "disagree": 2}, "mean_difference": -0.519, "mean_absolute_difference_as_percent_of_the_mean_size": 12.3, "mean_absolute_difference_in_changes_between_members_as_percent_of_their_mean_size": 97.5}}}]}